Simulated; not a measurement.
{"formula": "La2Rh7P4", "space_group": "Pmn2_1", "property": "electric field gradients and quadrupole couplings", "method": {"name": "r²SCAN", "program": "dft", "known_error": "In our tests on 74 crystals, 83 quadrupole couplings of various elements lay typically 10% from the measured ones, and within 25% four times in five, though small ones can be far off."}, "notes": ["The gradients are for atoms at rest. Vzz is the tensor's principal value of largest size. A coupling is the size of eQVzz/h, for the isotope's tabulated quadrupole moment Q (Stone, IAEA, INDC(NDS)-0833, 2021). A site's number counts its element's sites in the structure's order."], "caution": "Some of these results are doubtful; see the notes after them.", "values": {"sites": {"La1": {"Vzz_1e21_V_per_m2": -8.44, "asymmetry": 0.32, "Vzz_axis": "at 23° to its shortest bond (to P)", "isotope": "139La", "quadrupole_coupling_size_MHz": 42.1, "highest_NQR_line_MHz": 8.92}, "La2": {"Vzz_1e21_V_per_m2": -4.72, "asymmetry": 0.47, "Vzz_axis": "towards a neighbouring Rh", "isotope": "139La", "quadrupole_coupling_size_MHz": 23.5, "highest_NQR_line_MHz": 4.92}, "Rh1": {"Vzz_1e21_V_per_m2": -3.08, "asymmetry": 0.34}, "Rh2": {"Vzz_1e21_V_per_m2": -5.18, "asymmetry": 0.68}, "Rh3": {"Vzz_1e21_V_per_m2": 2.07, "asymmetry": 0.04}, "Rh4": {"Vzz_1e21_V_per_m2": -3.69, "asymmetry": 0.07}, "Rh5": {"Vzz_1e21_V_per_m2": 3.59, "asymmetry": 0.15}, "Rh6": {"Vzz_1e21_V_per_m2": -4.61, "asymmetry": 0.51}, "Rh7": {"Vzz_1e21_V_per_m2": -1.66, "asymmetry": 0.79}, "P1": {"Vzz_1e21_V_per_m2": -3.89, "asymmetry": 0.86}, "P2": {"Vzz_1e21_V_per_m2": -3.51, "asymmetry": 0.46}, "P3": {"Vzz_1e21_V_per_m2": -3.75, "asymmetry": 0.33}, "P4": {"Vzz_1e21_V_per_m2": 2.94, "asymmetry": 0.37}}}, "structure": {"cell": {"a": 3.96, "b": 9.681, "c": 10.952}, "sites": [["La", "2a", 0, 0.0504, 0], ["La", "2a", 0, 0.4401, 0.221], ["Rh", "2a", 0, 0.0844, 0.7078], ["Rh", "2a", 0, 0.1901, 0.4223], ["Rh", "2a", 0, 0.4026, 0.9193], ["Rh", "2a", 0, 0.4396, 0.527], ["Rh", "2a", 0, 0.7453, 0.0996], ["Rh", "2a", 0, 0.7776, 0.3429], ["Rh", "2a", 0, 0.8003, 0.7343], ["P", "2a", 0, 0.0245, 0.2779], ["P", "2a", 0, 0.3158, 0.7181], ["P", "2a", 0, 0.654, 0.9119], ["P", "2a", 0, 0.6853, 0.5387]], "relaxed_in": "r²SCAN", "starting_structure": "a guess, made by putting other elements into another crystal's structure, and relaxing or resizing it with learned potentials"}, "ground_state": {"method": "r²SCAN", "program": "dft", "energy_above_hull_meV_per_atom": 0, "magnetic_order": "none"}, "notes_on_the_results": {"notes": ["At Rh1, Rh2, Rh3, Rh4, Rh5, Rh6, Rh7, P1, P2, P3 and P4, a coarser mesh of k-points may change the gradient by up to a quarter, or by 0.04 × 10²¹ V/m² where it is small.", "Where the asymmetry is near 1, Vzz's sign and axis say little."]}, "run_times": {"this_property": ["r²SCAN single point with electric field gradients, 2 runs (26 atoms): 32 s (126 k-points) and 46 s (240 k-points) on 16 vCPUs (AMD EPYC)."]}}